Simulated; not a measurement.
{"formula": "CsReF6", "space_group": "R-3", "property": "band gap", "method": {"name": "HSE06, without phonons or spin–orbit coupling", "program": "dft", "known_error": "In our one test on a magnet of a 4d or 5d metal HSE06's gap was about 2 eV wider than the measured one, and in 44 magnetic insulators of 3d metals it missed by 0.7 eV on average."}, "notes": ["The least direct gap is taken within one spin.", "Spin–orbit coupling, which is left out, may change this gap.", "Coordinates of k are in the reciprocal axes of the conventional cell.", "The remaining notes are on the crystal's structure and ground state.", "The magnetic orders were compared without spin–orbit coupling, which is strong on Re, and can change which is lowest.", "r²SCAN can choose the wrong magnetic order, or give one to a crystal that really has none."], "caution": "The crystal's structure or ground state is in some doubt; see the notes after the results.", "structure": {"cell": {"a": 7.857, "c": 8.057}, "sites": [["Cs", "3a", 0, 0, 0], ["Re", "3b", 0, 0, 0.5], ["F", "18f", 0.0501, 0.2146, 0.639]], "relaxed_in": "r²SCAN", "starting_structure": "a measured one from the Crystallography Open Database"}, "values": {"band_gap_eV": 1.99, "gap_type": "indirect, but nearly direct", "valence_top_at": "zone-boundary point k = (0, 1, 0.5)", "conduction_bottom_at": "zone-boundary point k = (0.5, 0.5, 0)", "least_direct_gap_eV": 2.01, "least_direct_gap_at": "zone-boundary point k = (0.5, 0.5, 0)", "band_gap_with_spin_orbit_eV": null}, "ground_state": {"method": "r²SCAN", "program": "dft", "energy_above_hull_meV_per_atom": 0, "band_gap_eV": 0.49, "band_gap_with_spin_orbit_eV": 0.45, "magnetic_order": "ferromagnetic", "kind_of_order_is_decided_in_this_method": false}, "notes_on_the_results": {"notes": ["Both edges belong to the majority spin.", "HSE06 with spin–orbit coupling isn't set up here for magnets. The change that the coupling makes in r²SCAN would leave a gap of 1.95 eV, but what it does to this partly filled shell there needn't hold in HSE06.", "The remaining notes are on the crystal's structure and ground state.", "The magnetic order is undecided, since the lowest states are too close to rank with confidence.", "A distortion to a lower symmetry strains the crystal by up to 2.9% and shifts atoms by up to 0.09 Å, which is averaged out in the structure that is given."]}, "run_times": {"this_property": ["HSE06 single point with band energies (8 atoms, 48 k-points, bands at 6 k-points, spin-polarised): 32 s on 16 vCPUs (AMD EPYC)."]}}